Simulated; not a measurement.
{"formula": "CaYCuSeS2", "space_group": "Cmcm", "property": "band gap under pressure", "method": {"name": "r²SCAN, from cells of slightly less and more volume with the shape and atoms relaxed, at 0 K", "program": "dft", "known_error": "In our tests of r²SCAN on nine mostly stiff crystals without moments, the gap's dE/d ln V was on average 1.0 eV from the measured one and its dE/dP 7 meV per GPa, though a soft crystal's error per GPa can be many times that."}, "notes": ["The remaining notes are on the crystal's structure and ground state.", "r²SCAN puts Cu's and Ag's filled d levels too high, so such a compound's gap is typically 0.6 to 1.1 eV too narrow, and can close."], "caution": "Some of these results are doubtful; see the notes after them.", "values": {"gap_slope_with_pressure_meV_per_GPa": 6.2, "gap_slope_with_log_volume_eV": -0.33, "least_direct_gap_slope_with_log_volume_eV": -0.73, "hydrostatic_bulk_modulus_GPa": 53.4}, "structure": {"cell": {"a": 3.881, "b": 12.866, "c": 10.539}, "sites": [["Ca", "4c", 0, 0.2316, 0.25], ["Y", "4a", 0, 0, 0], ["Cu", "4c", 0, 0.5242, 0.25], ["Se", "4c", 0, 0.9058, 0.25], ["S", "8f", 0, 0.3651, 0.5788]], "relaxed_in": "r²SCAN", "starting_structure": "a calculated one from the Open Quantum Materials Database"}, "ground_state": {"method": "r²SCAN", "program": "dft", "energy_above_hull_meV_per_atom": 11, "band_gap_eV": 1.46, "magnetic_order": "none"}, "notes_on_the_results": {"notes": ["With 2% less and more volume (steps of 0.02 in ln V), and the shape and atoms relaxed, the pressure changes by +1.12 and −1.02 GPa, which is a bulk modulus of 53.4 GPa. Each 1% of volume changes a by 0.22%, b by 0.41% and c by 0.37%.", "The r²SCAN gap changes by +5 meV when squeezed and by −8 meV when stretched, so dE/d ln V is −0.33 eV and dE/dP is 6.2 meV per GPa.", "The least direct gap changes by +14 meV when squeezed and by −15 meV when stretched, so its dE/d ln V is −0.73 eV and its dE/dP is 13.6 meV per GPa.", "In this method a strain lowers the structure's energy, so it is mechanically unstable, and these results are for it with its symmetry kept.", "A slope of under 1 eV in the volume is within the method's error, so even its sign is unsure."]}, "run_times": {"this_property": ["r²SCAN relaxation in a fixed cell, 6 runs (12 atoms, 180 k-points): from 5 s (1 step) to 29 s (5 steps) on 16 vCPUs (AMD EPYC), summing to 92 s.", "r²SCAN single point with band energies, 3 runs (12 atoms, 48 k-points, bands at 31 k-points): 16 to 17 s each on 4 vCPUs (Intel Xeon), summing to 50 s.", "Together these used 28 vCPU-minutes."]}}